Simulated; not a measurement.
{"formula": "Hf3Ni", "space_group": "Pm-3n", "property": "optical response and colour of a metal", "method": {"name": "r²SCAN", "program": "dft", "known_error": "In our tests on 21 metals, its reflectance near 633 nm missed the measured one by 4 percentage points in the median, but by 19 to 28 in copper, TiN and AuAl₂, and in an earlier test by 38 in VN."}, "notes": ["The spectrum is that of independent particles, without local fields or spin–orbit coupling. The free electrons' damping isn't calculated, but taken as 0.1 eV. The transitions between bands are smeared by 0.1 eV, and their lifetimes, which would smooth peaks and dips, are left out.", "A reflectance is a flat surface's at normal incidence, and the colour is that of its mirror reflection in daylight. They and ε are means over polarisations. The film is free-standing and has that mean ε, and the sunlight is AM1.5G. The sphere is far smaller than the wavelength, and a value for a range is a mean over photon energy.", "The lowest plasmon is taken as the first energy at which ε₁ rises through zero with an ε₂ under 2, or under 5 if that zero is sharp. The strongest peak of energy loss can lie far higher. Over 8 eV ε₁ often grazes zero, so the plasmon can be many eV wide, and another zero could have counted. Its energy hasn't been tested against measurement."], "values": {"unscreened_plasma_energy_of_free_electrons_eV": 4.19, "lowest_plasmon_eV": 16.11, "interband_onset_eV": null, "reflectance_percent": {"450 nm": 62, "550 nm": 63, "633 nm": 66, "650 nm": 66}, "permittivity_at_633_nm": {"ε1": -8.9, "ε2": 32}, "interband_ε2": {"0.5 eV": 70, "0.75 eV": 63, "1 eV": 37, "1.25 eV": 30, "1.5 eV": 28, "2 eV": 30, "3 eV": 12, "5 eV": 5.5}, "plasmonic_quality_−ε1/ε2_at_633_nm": 0.28, "colour_CIELAB": {"L*": 84, "a*": 1, "b*": 3, "C*": 3}, "sunlight_absorbed_by_an_opaque_piece_percent": 36, "daylight_through_a_10_nm_film_percent": 17, "absorption_of_a_small_sphere_in_water_um2_per_um3": {"400 to 700 nm": 14, "700 to 1350 nm": 4.3}, "mean_interband_ε2_from_800_to_2500_nm": 43}, "structure": {"cell": {"a": 5.315}, "sites": [["Hf", "6c", 0.25, 0, 0.5], ["Ni", "2a", 0, 0, 0]], "relaxed_in": "r²SCAN", "starting_structure": "a guess, made by putting other elements into a known structure and scaling its cell"}, "ground_state": {"method": "r²SCAN", "program": "dft", "energy_above_hull_meV_per_atom": 249, "magnetic_order": "none"}, "notes_on_the_results": {"notes": ["The mean ε₁ first rises through zero at 1.40 eV, but with an ε₂ of 30 that is too damped to count as a plasmon. The lowest zero that is sharp, or has little loss, is the plasmon at 16.11 eV.", "Up to 8 eV, the mean ε₂ of the transitions between bands has local peaks of 36 at 1.8 eV and 6.9 at 6.0 eV. It is already over 1 at 0.3 eV, the lowest energy that is looked at, so no onset is given. A clear window, in which it stays under 1 just above the plasmon, is looked for only where the plasmon lies under 5 eV.", "Between 0.5 and 5 eV, a small sphere of it in water absorbs with its most prominent peak at 4.72 eV, where its cross-section for each volume is 79 μm² per μm³ and ε is −1.5 + 5.6i. The sphere's plasmon needs ε₁ near −3.5 and a small ε₂.", "The remaining notes are on the crystal's structure and ground state.", "Another structure of this formula, one from Alexandria in space group Cmcm, lies 233 meV per atom below the crystal."]}, "run_times": {"this_property": ["r²SCAN single point with independent-particle optics (8 atoms, 500 k-points, 184 bands, k·p interpolation between the k-points): 2.0 min on 4 vCPUs (Intel Xeon)."]}}